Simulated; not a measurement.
{"formula": "SrHfSi2O7", "space_group": "C2", "property": "infrared spectrum", "method": {"name": "r²SCAN, from the harmonic vibrations at Γ and the Born charges", "program": "dft", "known_error": "In our tests of r²SCAN on 200 measured infrared and Raman lines of 41 crystals, half of the frequencies were within 1.6% and nine in ten within 7%, soft ones worst, but no intensity was compared with a measurement."}, "notes": ["By symmetry, the optical modes are 14A + 16B, seen in both Raman and infrared spectra.", "Only a few kinds of bond are examined in naming a mode's motion, so it may also stretch others.", "The lines are at their harmonic, transverse frequencies. Stability away from Γ wasn't calculated. Intensities are areas, averaged over directions and for a mole of the formula as it's written. A relative one has the largest as 100. Brackets give the direction of the field that is absorbed. Only the main shares of the kinetic energy are given.", "The values leave out spin–orbit coupling.", "The remaining notes are on the crystal's structure and ground state.", "The gap in r²SCAN is typically 20 to 30% too narrow, by our tests."], "caution": "Some of these results are doubtful; see the notes after them.", "structure": {"cell": {"a": 7.023, "b": 8.707, "c": 4.674, "beta": 100.18}, "sites": [["Sr", "2a", 0, 0, 0], ["Hf", "2a", 0, 0.5993, 0], ["Si", "4c", 0.2095, 0.2749, 0.4256], ["O", "2b", 0, 0.2101, 0.5], ["O", "4c", 0.1361, 0.7794, 0.276], ["O", "4c", 0.1737, 0.436, 0.2461], ["O", "4c", 0.2218, 0.6428, 0.7806]], "relaxed_in": "r²SCAN", "starting_structure": "a calculated one from the Open Quantum Materials Database"}, "values": {"infrared_active_lines": 30, "strongest_line_cm-1": 939, "its_intensity_km_per_mol": 2235, "total_intensity_km_per_mol": 9903, "highest_polar_longitudinal_frequency_cm-1": 1088, "lines": [{"frequency_cm-1": 54, "symmetry": "B (⊥ b)", "relative_intensity": 2, "raman_active": true, "kinetic_energy": "Sr 73%, Hf 17%"}, {"frequency_cm-1": 140, "symmetry": "B (⊥ b)", "relative_intensity": 1, "raman_active": true, "kinetic_energy": "Sr 39%, O 36%, Hf 18%"}, {"frequency_cm-1": 140, "symmetry": "A (∥ b)", "relative_intensity": 0, "raman_active": true, "kinetic_energy": "Sr 42%, O 36%, Hf 16%"}, {"frequency_cm-1": 174, "symmetry": "A (∥ b)", "relative_intensity": 0, "raman_active": true, "kinetic_energy": "O 83%", "motion": "bends Si₂O₇ groups"}, {"frequency_cm-1": 180, "symmetry": "B (⊥ b)", "relative_intensity": 2, "raman_active": true, "kinetic_energy": "O 73%, Sr 21%", "motion": "bends Si₂O₇ groups"}, {"frequency_cm-1": 209, "symmetry": "B (⊥ b)", "relative_intensity": 1, "raman_active": true, "kinetic_energy": "O 80%", "motion": "turns Si₂O₇ groups"}, {"frequency_cm-1": 210, "symmetry": "A (∥ b)", "relative_intensity": 10, "raman_active": true, "kinetic_energy": "O 62%, Hf 32%"}, {"frequency_cm-1": 229, "symmetry": "B (⊥ b)", "relative_intensity": 21, "raman_active": true, "kinetic_energy": "O 51%, Hf 32%"}, {"frequency_cm-1": 246, "symmetry": "B (⊥ b)", "relative_intensity": 25, "raman_active": true, "kinetic_energy": "O 58%, Hf 30%"}, {"frequency_cm-1": 263, "symmetry": "A (∥ b)", "relative_intensity": 7, "raman_active": true, "kinetic_energy": "O 65%, Sr 23%"}, {"frequency_cm-1": 316, "symmetry": "A (∥ b)", "relative_intensity": 13, "raman_active": true, "kinetic_energy": "O 82%", "motion": "bends Si₂O₇ groups"}, {"frequency_cm-1": 350, "symmetry": "B (⊥ b)", "relative_intensity": 2, "raman_active": true, "kinetic_energy": "O 71%, Si 17%", "motion": "turns Si₂O₇ groups"}, {"frequency_cm-1": 370, "symmetry": "A (∥ b)", "relative_intensity": 2, "raman_active": true, "kinetic_energy": "O 88%", "motion": "bends Si₂O₇ groups"}, {"frequency_cm-1": 371, "symmetry": "B (⊥ b)", "relative_intensity": 1, "raman_active": true, "kinetic_energy": "O 91%", "motion": "bends Si₂O₇ groups"}, {"frequency_cm-1": 412, "symmetry": "B (⊥ b)", "relative_intensity": 5, "raman_active": true, "kinetic_energy": "O 75%, Si 24%", "motion": "bends Si₂O₇ groups"}, {"frequency_cm-1": 438, "symmetry": "A (∥ b)", "relative_intensity": 0, "raman_active": true, "kinetic_energy": "O 94%", "motion": "bends Si₂O₇ groups"}, {"frequency_cm-1": 448, "symmetry": "B (⊥ b)", "relative_intensity": 28, "raman_active": true, "kinetic_energy": "O 75%, Si 22%", "motion": "bends Si₂O₇ groups"}, {"frequency_cm-1": 476, "symmetry": "A (∥ b)", "relative_intensity": 2, "raman_active": true, "kinetic_energy": "O 71%, Si 28%", "motion": "bends Si₂O₇ groups"}, {"frequency_cm-1": 499, "symmetry": "B (⊥ b)", "relative_intensity": 3, "raman_active": true, "kinetic_energy": "O 68%, Si 29%", "motion": "bends Si₂O₇ groups"}, {"frequency_cm-1": 539, "symmetry": "A (∥ b)", "relative_intensity": 11, "raman_active": true, "kinetic_energy": "O 75%, Si 24%", "motion": "bends Si₂O₇ groups"}, {"frequency_cm-1": 541, "symmetry": "A (∥ b)", "relative_intensity": 0, "raman_active": true, "kinetic_energy": "O 71%, Si 29%", "motion": "bends Si₂O₇ groups"}, {"frequency_cm-1": 567, "symmetry": "B (⊥ b)", "relative_intensity": 20, "raman_active": true, "kinetic_energy": "O 71%, Si 26%", "motion": "bends Si₂O₇ groups"}, {"frequency_cm-1": 664, "symmetry": "A (∥ b)", "relative_intensity": 6, "raman_active": true, "kinetic_energy": "Si 59%, O 41%", "motion": "stretches Si–O symmetrically"}, {"frequency_cm-1": 860, "symmetry": "B (⊥ b)", "relative_intensity": 55, "raman_active": true, "kinetic_energy": "O 82%, Si 18%", "motion": "stretches Si–O"}, {"frequency_cm-1": 890, "symmetry": "A (∥ b)", "relative_intensity": 87, "raman_active": true, "kinetic_energy": "O 63%, Si 37%", "motion": "stretches Si–O antisymmetrically"}, {"frequency_cm-1": 902, "symmetry": "B (⊥ b)", "relative_intensity": 22, "raman_active": true, "kinetic_energy": "O 61%, Si 39%", "motion": "stretches Si–O antisymmetrically"}, {"frequency_cm-1": 939, "symmetry": "B (⊥ b)", "relative_intensity": 100, "raman_active": true, "kinetic_energy": "O 58%, Si 42%", "motion": "stretches Si–O antisymmetrically"}, {"frequency_cm-1": 944, "symmetry": "A (∥ b)", "relative_intensity": 3, "raman_active": true, "kinetic_energy": "O 67%, Si 33%", "motion": "stretches Si–O antisymmetrically"}, {"frequency_cm-1": 970, "symmetry": "B (⊥ b)", "relative_intensity": 11, "raman_active": true, "kinetic_energy": "O 91%", "motion": "stretches Si–O antisymmetrically"}, {"frequency_cm-1": 984, "symmetry": "A (∥ b)", "relative_intensity": 0, "raman_active": true, "kinetic_energy": "O 79%, Si 21%", "motion": "stretches Si–O"}]}, "ground_state": {"method": "r²SCAN", "program": "dft", "energy_above_hull_meV_per_atom": 26, "magnetic_order": "none"}, "notes_on_the_results": {"notes": ["The second strongest line, at 890 cm⁻¹, is 87% as strong as the strongest, so a small error could make them change places.", "The Born charges, as means over directions and each element's atoms, are 2.50 for Sr, 5.03 for Hf, 3.54 for Si and −2.09 for O. A line's dipole needn't follow from the mean Born charges, since their principal values run from −3.65 to −1.24 for O.", "The remaining notes are on the crystal's structure and ground state.", "The crystal lies 26 meV per atom above another structure of this formula, one from OQMD in space group P2_1/c."]}, "run_times": {"this_property": ["r²SCAN DFPT Γ-point phonons, permittivity and Born charges with their ground state (11 atoms, 75 k-points, further k-points of its own for the field's response): 23 s on 16 vCPUs (Intel Xeon)."]}}